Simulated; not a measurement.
{"formula": "Mn5Pd6Ge", "space_group": "C2/m", "property": "magnetic ground state among collinear orders", "method": {"name": "r²SCAN", "program": "dft", "known_error": "On metals of V to Ni other than oxides and halides in our tests, it told rightly whether a magnet has a net moment or is an antiferromagnet in 82 of 96, made strong magnets' net moments 14% too large on average, and gave moments to 13 of 22 that have no magnetic order. Its competing phases and elements may have used any of our builds. Put on one zero, their energies agreed within 0.13 meV per atom in nine of ten, but about one magnetic run in fifty ended in another state."}, "notes": ["The moments are spins alone, and a site's is that within a sphere whose radius is about 0.4 of its atom's shortest bond.", "A label such as Mn1 counts that element's sites, in the structure's order.", "Moments that are too large can reverse the polarisation's sign, as they do in iron.", "In our tests r²SCAN made most magnetic metals' net moments too large, a few by over half. A weak moment can be several times too large, and even a large one may not be real.", "r²SCAN's large moments on Mn made several metals' volumes over 5% too large in our tests."], "caution": "Some of these results are doubtful; see the notes after them.", "structure": {"cell": {"a": 13.548, "b": 5.738, "c": 4.596, "beta": 96.75}, "sites": [["Mn", "2a", 0, 0, 0], ["Mn", "4i", 0.1676, 0, 0.6595], ["Mn", "4i", 0.3278, 0, 0.336], ["Pd", "4h", 0, 0.2546, 0.5], ["Pd", "8j", 0.1638, 0.2526, 0.1577], ["Ge", "2b", 0, 0.5, 0]], "relaxed_in": "r²SCAN", "starting_structure": "a calculated one from the Alexandria database"}, "values": {"magnetic_order": "ferrimagnetic", "kind_of_order_is_decided_in_this_method": true, "net_moment_μB_per_formula_unit": 4.21, "magnetisation_T": 0.28, "site_moments_μB": {"Mn1": 4.09, "Mn2": -4.16, "Mn3": 4.09, "Pd1": 0.06, "Pd2": 0.04, "Ge": -0.05}, "spin_polarisation_at_fermi_level_percent": -6, "list_of_orders": [{"order": "the ground state's order (spins opposed in all of the Mn2–Mn3 pairs at 2.77 Å, all at 2.87 Å, all of the Mn1–Mn2 pairs at 2.91 Å and all at 3.57 Å)", "energy_meV_per_magnetic_atom": -107}, {"order": "spins opposed in all of the Mn2–Mn3 pairs at 2.77 Å, all at 2.87 Å, all of the Mn1–Mn2 pairs at 2.91 Å and none at 3.57 Å", "energy_meV_per_magnetic_atom": -87}, {"order": "spins opposed in all of the Mn2–Mn3 pairs at 2.77 Å, all at 2.87 Å, none of the Mn1–Mn2 pairs at 2.91 Å and none at 3.57 Å", "energy_meV_per_magnetic_atom": -83}, {"order": "parallel spins", "energy_meV_per_magnetic_atom": 0}]}, "ground_state": {"method": "r²SCAN", "program": "dft", "energy_above_hull_meV_per_atom": 37}, "notes_on_the_results": {"notes": ["By their coarse meshes of k-points, the list's energies can be several meV off.", "The polarisation is averaged over about 0.1 eV, and is negative since it favours the minority spin.", "Spins are opposed in all of the Mn2–Mn3 pairs at 2.77 Å and in all at 2.87 Å.", "This is the lowest state found from 39 collinear starts. The list's distances and energies, per Mn, are from rougher runs with fewer k-points, on one structure close to the final one. With the two compared states relaxed and with the full k-points, this state lies 89 meV per Mn below parallel spins. The list leaves out further states, from −68 up."]}}